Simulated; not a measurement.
{"formula": "Cs8AuI3Br4", "space_group": "R-3m", "property": "electric field gradients and quadrupole couplings", "method": {"name": "r²SCAN+rVV10", "program": "dft", "known_error": "These runs use's own PAW data, which differ from the ground state's."}, "notes": ["The gradients are for atoms at rest. Vzz is the tensor's principal value of largest size. A coupling is the size of eQVzz/h, for the isotope's tabulated quadrupole moment Q (Stone, IAEA, INDC(NDS)-0833, 2021). A site's number counts its element's sites in the structure's order.", "Spin–orbit coupling is left out, which can move the gradients at and beside Au and I. In our tests it moved some heavy elements' by next to nothing, and Bi's in Bi₂Se₃ by over half.", "The remaining notes are on the crystal's structure and ground state.", "In our tests on compounds of Rh, Ir, Pd, Pt or Au with oxygen or a halogen, the gap in r²SCAN+rVV10 was typically 30 to 50% narrower than HSE06's, which may itself be too wide."], "caution": "Some of these results are doubtful; see the notes after them.", "structure": {"cell": {"a": 10.441, "c": 25.637}, "sites": [["Cs", "6c", 0, 0, 0.2438], ["Cs", "18h", 0.1628, 0.8372, 0.0873], ["Au", "3a", 0, 0, 0], ["I", "9e", 0.5, 0, 0], ["Br", "3b", 0, 0, 0.5], ["Br", "9d", 0.5, 0, 0.5]], "relaxed_in": "r²SCAN+rVV10", "starting_structure": "a calculated one from the Alexandria database"}, "values": {"sites": {"Cs1": {"Vzz_1e21_V_per_m2": 0.26, "asymmetry": 0.0, "isotope": "133Cs", "quadrupole_coupling_size_MHz": 0.021, "highest_NQR_line_MHz": 0.005}, "Cs2": {"Vzz_1e21_V_per_m2": 1.99, "asymmetry": 0.13, "isotope": "133Cs", "quadrupole_coupling_size_MHz": 0.165, "highest_NQR_line_MHz": 0.035}, "Au": {"Vzz_1e21_V_per_m2": 1.33, "asymmetry": 0.0, "Vzz_axis": "along c", "isotope": "197Au", "quadrupole_coupling_size_MHz": 17.6, "highest_NQR_line_MHz": 8.81}, "I": {"Vzz_1e21_V_per_m2": -1.18, "asymmetry": 0.92, "isotope": "127I", "quadrupole_coupling_size_MHz": 19.6, "highest_NQR_line_MHz": 5.24}, "Br1": {"Vzz_1e21_V_per_m2": -0.94, "asymmetry": 0.0, "isotope": "79Br", "quadrupole_coupling_size_MHz": 6.98, "highest_NQR_line_MHz": 3.49}, "Br2": {"Vzz_1e21_V_per_m2": -0.57, "asymmetry": 0.89, "isotope": "79Br", "quadrupole_coupling_size_MHz": 4.25, "highest_NQR_line_MHz": 2.39}}}, "ground_state": {"method": "r²SCAN+rVV10", "program": "dft", "energy_above_hull_meV_per_atom": 56, "magnetic_order": "none"}, "notes_on_the_results": {"notes": ["By Löwdin's projections in the DFT code, Au's d orbitals hold 9.85 electrons, and dxy + dx²−y² − (dxz + dyz)/2 − dz² is 0.00, with z along the axis of Vzz. These counts move charge from anions to cations, so they compare only between sites with like neighbours, and to about 0.03 electron. A positive imbalance makes Vzz more positive, but uneven p orbitals, which aren't counted, often outweigh it.", "The gradient at Au is less sure than the known error says. Those of linear gold(I) were 11 to 38% too small, and those of square-planar gold(III) up to 1.9 mm/s off, most of all where the measured one is near zero.", "Where the asymmetry is near 1, Vzz's sign and axis say little."]}, "run_times": {"this_property": ["r²SCAN+rVV10 single point with electric field gradients (16 atoms, 4×4×4 k-mesh): 58 s on 4 vCPUs (Intel Xeon).", "r²SCAN+rVV10 single point (16 atoms, 4×4×4 k-mesh): 17 s on 16 vCPUs (Intel Xeon).", "Together these used 8.4 vCPU-minutes."]}}